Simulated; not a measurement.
{"property": "adsorption energy", "adsorbate": "neopentane", "adsorbate_name": "neopentane", "adsorbate_formula": "C5H12", "surface": "bare Cu(111)", "series": ["Adsorption of neopentane on the metals, nitrides and oxides that meet in selective deposition, changing the surface"], "definition": "The energy of the slab with one adsorbate, less those of the relaxed clean slab and the free adsorbate, so that a negative one means binding. It has no zero-point, thermal or spin–orbit term.", "method": "Plane-wave PAW DFT, with a dipole correction and Gaussian smearing of 0.2 eV, extrapolated to none. r²SCAN+rVV10 relaxed the slabs at a cutoff of 570 eV with a shifted 2×2 mesh, and their energies are single points with a shifted 4×4 mesh. rev-vdW-DF2 and vdW-DF2 each relaxed the lowest structure and its references again, with no search of its own (so a looser form may be lower in it) and with the slab scaled to its own lattice, at 510 eV (570 for vdW-DF2). The free adsorbate is in a box, at Γ with 0.01 eV of smearing, relaxed from a conformer that the learned potential OrbMol chose. The DFT code's cutoffs are the middle of a smooth edge, and its single points have its search for lower electronic states. The slab's runs have no spin.", "slab": "The slab was cut from the bulk crystal, with 4 atomic layers. The lowest 2 are held at the bulk's places. Its cell has 64 Cu, and one adsorbate on one side, which is 1.14 per nm².", "search": "The learned potential PET-MAD with D3 and another learned potential proposed poses from 240 starts and 48 further moves. DFT took a few steps in 10 trials, and went on to relax 4. The search was for the whole molecule, and didn't look for its reactions, whose products may lie much lower. Starts were put in contact, so a barrier may lie between the gas and a structure here.", "known_errors": "Against 16 measured energies of NH₃ and small organic molecules on Cu, Ag, Au and Pt, r²SCAN+rVV10 failed our check. It missed them by 0.22 eV on average (31% of their mean), always binding too strongly, and changes between like cases by 0.22 eV (42%). The other methods' errors in the energies were 11% in rev-vdW-DF2, 34% in vdW-DF2 and 55% in RPBE (4 cases). Against the RPA on its own structures, on Cu, Ru, Mo and TiN, r²SCAN+rVV10 bound molecules more strongly by 0.42 eV on average (44%, in 38 cases), and atoms and radicals by 0.45 eV (12%, in 17). rev-vdW-DF2 did so by 21% and 13%. In 70 random cases, two searches that were at least as thorough as this one differed by over 0.05 eV in five (by up to 1.2 eV, or about 50%), and in a sixth only one of them found a minimum with the molecule whole. So a lower structure is missed in a few per cent or more. In 25 cases, 1.3 to 2 times the area moved the energy by 0.02 eV on average (1%), and 0.19 at most. On ten metallic faces two more held layers moved CO's and O's energies by 0.06 eV on average (2%), and by 0.13 at most.", "adsorption_energy_eV": {"r²SCAN+rVV10": -0.44, "rev-vdW-DF2": -0.34, "vdW-DF2": -0.31}, "agreement": "The 3 functionals agree on the sign. They span 0.13 eV, or 30% of r²SCAN+rVV10's value.", "in_r²SCAN+rVV10": {"geometry": {"about": "A bond here is a distance within 0.4 Å of the sum of two covalent radii, or 0.3 Å with H, and a partial one within about 0.7 Å.", "binding": "Its H is near enough to the surface's Cu for a long or partial bond.", "bonds_to_the_surface": {"adsorbate H (which had bonds to 1 C) to surface Cu": {"ang": [2.3], "bond_index_ICOBI": [0.02]}}, "height_of_its_lowest_C_over_the_outermost_Cu_ang": 3.4, "largest_move_in_the_slab_but_for_H_ang": {"Cu": 0.01}, "shortest_distance_to_its_periodic_images_ang": 5.74}, "parts_of_the_energy_eV": {"straining_the_slab": 0.0, "straining_the_adsorbate": 0.01, "between_its_periodic_images_without_the_slab": 0.0, "joining_the_two_in_those_shapes": -0.45}, "rVV10's_term_within_the_whole_eV": -0.34, "bader_charges_e": {"net_on_the_adsorbate's_atoms": -0.02, "at_its_closest_bonds_before_and_after": {"adsorbate H (which had bonds to 1 C)": [-0.02, -0.04], "surface Cu": [-0.03, 0.0]}}, "dipole_of_the_free_adsorbate_debye": 0.0, "work_function_clean_and_covered_eV": [4.93, 4.41], "d_band_centre_of_the_clean_site_from_the_fermi_level_eV": {"Cu": -2.6}, "structure": {"about": "In Å, from the slab's nearest atom, with z along the outward normal.", "cell_ang": [[10.07, 0.0, 0.0], [-5.035, 8.721, 0.0], [0.0, 0.0, 27.0]], "adsorbate": ["C 1.24 -0.72 5.45", "C 1.25 -0.72 3.92", "C 2.50 -0.01 3.41", "C 0.00 -0.01 3.40", "C 1.25 -2.17 3.42", "H 1.24 0.31 5.83", "H 2.13 -1.22 5.84", "H 0.36 -1.22 5.84", "H 2.52 0.00 2.31", "H 3.41 -0.50 3.75", "H 2.52 1.04 3.74", "H -0.91 -0.50 3.73", "H -0.01 -0.01 2.30", "H -0.03 1.04 3.73", "H 2.14 -2.71 3.76", "H 0.36 -2.71 3.75", "H 1.25 -2.19 2.32"], "nearest_atoms_of_the_slab": ["Cu 0.00 0.00 0.00", "Cu 2.53 0.00 0.00", "Cu 1.26 -2.19 0.00", "Cu -2.52 0.00 0.00", "Cu -1.26 -2.19 -0.01", "Cu -1.26 2.18 0.00", "Cu 0.00 -4.37 0.00", "Cu 2.52 -4.37 0.00", "Cu 3.78 2.18 0.00", "Cu 5.04 0.00 0.00", "Cu 1.26 2.18 -0.01", "Cu 3.79 -2.19 -0.01"]}}, "as_the_other_functionals_relaxed_it": {"rev-vdW-DF2": {"lattice_longer_by_percent": 1.3, "binding": "No atom of it is within bonding distance of the surface, and it has no ordinary hydrogen bond.", "distance_from_its_H_to_Cu_ang": 2.44}, "vdW-DF2": {"lattice_longer_by_percent": 5.4, "binding": "No atom of it is within bonding distance of the surface, and it has no ordinary hydrogen bond.", "distance_from_its_H_to_Cu_ang": 2.73}}, "orbital_levels_from_the_vacuum_eV": {"about": "An empty level within 1.2 eV of the vacuum is left out.", "r²SCAN+rVV10": {"free_adsorbate": {"highest_filled": -7.87}}}, "runs_below": "They are those on the slab with its adsorbate, and any that ran out of memory. The references' had like inputs, and are left out with their warnings. The first steps were stopped after six on purpose, which the DFT code can call a failure.", "run_times": ["relaxations with a learned potential, and not DFT (81 atoms): 11 s on one shared H100.", "search for poses with the learned potential PET-MAD-S 1.6.0 and D3 (81 atoms): 744 s on 16 vCPUs (AMD EPYC).", "r²SCAN+rVV10 first steps from several poses in the DFT code, 3 runs (81 atoms): 485 to 1,587 s each on 8 vCPUs (AMD EPYC, Intel Xeon).", "r²SCAN+rVV10 relaxation, 4 runs (81 atoms): 91 to 797 s each on 8 vCPUs (AMD EPYC, Intel Xeon).", "r²SCAN+rVV10 single point, 2 runs (81 atoms): 176 to 410 s each on 16 vCPUs (AMD EPYC).", "rev-vdW-DF2 relaxation (81 atoms): 524 s on 8 vCPUs (AMD EPYC).", "rev-vdW-DF2 single point (81 atoms): 85 s on 16 vCPUs (AMD EPYC).", "vdW-DF2 relaxation (81 atoms): 261 s on 8 vCPUs (AMD EPYC).", "vdW-DF2 single point (81 atoms): 159 s on 16 vCPUs (AMD EPYC)."]}